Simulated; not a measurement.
{"material": "amorphous SiO₂/largely crystalline HfO₂ with an oxide layer of 75% Ti and 25% Ta", "family": "dipole layers between amorphous silica and largely crystalline hafnia", "design": {"dopant": "Ti", "codopant": "Ta", "share": 25}, "added_cations_1e14_per_cm2": {"Ta": 1.81, "Ti": 5.44}, "method": "Learned potentials made this structure. NEP89 quenched the two films, and PET-MAD relaxed them, and then, with every mass set to 25 u, melted the middle of the stack at 5000 K, held it at 3200 K for 4.5 ps, cooled it to 1400 K in 9 ps and then to 100 K, and relaxed it. r²SCAN at 500 eV (PAW, Γ point, dipole correction) then relaxed it for up to 12 steps, towards 0.12 eV/Å. Atoms tagged 0 stayed where the potentials put them, and those tagged 2 moved as one body. The undoped stacks' and crystalline oxides' values were calculated beforehand in the DFT code, with the same PAW files. A threshold shift is the vacuum step of a blank, which is the same stack with a layer of HfO₂, less this stack's.", "check_against_measurements": "This method missed its check: for six elements, differences between mean shifts were 0.32 V off, where 0.25 was allowed and predicting no change gives 0.44. That supports a large change's direction, and not its size. The other quantities are unchecked. Measured with Ti alone, in other stacks: about +0.25 V for 1 nm of its oxide (Maeng et al., Applied Physics Letters 96, 082905, 2010).", "limits": "There is no silicon channel, gate metal or fixed charge, and the layer was put at the interface by hand. The potentials have no explicit long-range electrostatics. PET-MAD's energies favour large dipoles more than r²SCAN's do, so it probably exaggerates differences between layers. The slab's free faces can set its gap. The melt's height is fixed by an assumed volume for each oxide, which the added thickness mostly repeats.", "note": "This is one small glass. Its step scatters from glass to glass by 0.6 to 1.2 V, depending on the layer, so only the mean of many is a prediction. A state's shares are as the DFT code divides it among the atoms, and another division would give other shares.", "zero_of_the_shifts": "The blank only adds HfO₂ to HfO₂, which should shift nothing, yet its vacuum step lies 0.26 ± 0.05 V from that of the stack with no layer, for an unknown cause. So the zero of these shifts is unsure by about that much, and those from the blank were mostly more negative than the measured ones.", "threshold_shift_of_all_cells_V": {"mean": -0.002, "standard_error": 0.066, "cells": 128, "mean_from_the_stack_with_no_layer": 0.263}, "r2SCAN": {"vacuum_step_hafnia_less_silica_eV": -1.583, "slab_gap_eV": 3.334, "highest_filled_state_shares": {"Si": 0.0, "O": 0.95, "Hf": 0.04, "Ti": 0.0, "Ta": 0.0}, "lowest_empty_state_shares": {"Si": 0.01, "O": 0.22, "Hf": 0.02, "Ti": 0.76, "Ta": 0.0}, "threshold_shift_V": 0.074, "largest_force_left_eV_per_angstrom": 0.072, "dopants": {"Ta": {"effective_coordination_number": 4.74, "oxygen_bond_angstrom": 1.91, "share_of_its_oxygens_on_Si": 0.5, "share_of_its_oxygens_on_Hf": 0.5}, "Ti": {"effective_coordination_number": 4.49, "oxygen_bond_angstrom": 1.882, "share_of_its_oxygens_on_Si": 0.61, "share_of_its_oxygens_on_Hf": 0.46}}, "Si_O_Si_bridges": 37, "oxygens_on_one_Si": 22, "O_O_bonds": 0}, "structure_from_the_learned_potentials": {"cell_angstrom": [10.5, 10.5, 29.0], "elements": "Si O O O O O O Si O Si O O Si O Si Si O O O O O O O Si O Si Si Si O Si O O Si O Si O O O Si Si O O O O O O Si Si O O O O O O Si Si O O O O O Si Si O O O O Si O Si O Si O Hf Hf O Hf Hf Hf O O Hf Hf O O Hf Hf O Hf O O O O O O O Hf O Hf Hf O O O Hf O O O O O O Hf O O Hf O O O Hf O O O Hf O O O Hf O Hf O O O O O O O Hf Hf O Hf Hf O O O O Ti Ta O Ti O Ti O O O Ta O Ti Ti O O O O O O O O Ti O O O", "tags": "0001010101010001011001101010100111000001011010011110001100101100101111101222212122212212112121222111122122112211111112222221122111212121122121111111111111111111111111111", "positions_angstrom": [[4.192, 7.309, 6.201], [10.113, 2.678, 6.877], [5.676, 0.878, 5.079], [6.49, 6.222, 12.21], [7.445, 2.252, 6.584], [5.161, 6.08, 14.45], [2.158, 2.069, 6.355], [3.675, 1.516, 14.303], [2.629, 6.923, 5.973], [1.92, 6.799, 16.267], [1.363, 6.406, 8.301], [2.39, 7.938, 10.339], [7.486, 5.762, 8.535], [6.693, 7.176, 8.422], [5.198, 10.013, 5.898], [9.428, 1.273, 10.173], [8.448, 8.192, 6.334], [7.636, 5.31, 10.06], [8.252, 7.746, 10.889], [10.499, 6.681, 5.933], [5.989, 3.708, 5.211], [2.512, 2.683, 10.922], [10.429, 8.254, 9.537], [3.377, 1.341, 7.151], [2.666, 7.697, 15.135], [1.363, 6.176, 6.673], [8.182, 4.021, 15.222], [5.959, 2.256, 5.961], [7.23, 0.627, 13.12], [1.162, 3.162, 7.037], [6.44, 9.789, 6.919], [0.529, 7.598, 16.471], [1.085, 7.142, 9.758], [9.207, 10.288, 10.844], [8.837, 1.728, 7.181], [5.156, 6.067, 5.841], [8.263, 9.516, 8.737], [6.666, 4.734, 7.581], [5.213, 7.354, 9.039], [0.132, 5.862, 12.553], [4.788, 8.552, 5.294], [7.525, 3.504, 13.825], [4.464, 6.264, 10.012], [4.737, 2.256, 7.061], [8.92, 2.331, 11.285], [1.644, 3.34, 8.592], [6.424, 5.077, 5.987], [7.222, 9.961, 14.234], [7.569, 0.236, 15.702], [4.154, 4.768, 12.421], [9.05, 5.538, 12.26], [8.926, 6.031, 7.851], [8.643, 1.626, 8.789], [3.774, 10.405, 6.567], [5.024, 6.063, 12.865], [7.878, 6.229, 11.392], [4.245, 7.67, 7.798], [7.83, 5.786, 5.486], [4.986, 8.574, 10.139], [1.404, 4.589, 6.35], [0.696, 6.2, 11.037], [9.021, 8.897, 10.027], [8.938, 6.659, 6.341], [8.978, 0.225, 6.569], [1.081, 4.582, 13.063], [2.813, 1.052, 8.648], [4.102, 7.38, 12.441], [1.906, 2.068, 9.563], [0.521, 1.33, 9.906], [3.866, 7.6, 10.86], [3.169, 10.472, 14.296], [8.029, 9.513, 7.127], [4.447, 1.534, 19.938], [9.617, 1.405, 23.495], [4.37, 9.238, 22.394], [0.871, 7.8, 23.918], [6.118, 1.403, 23.495], [0.912, 2.891, 18.472], [9.617, 6.654, 23.494], [4.398, 9.505, 20.157], [2.619, 8.122, 22.101], [7.867, 9.241, 22.397], [2.619, 6.651, 23.491], [4.32, 4.265, 20.205], [0.865, 5.359, 23.86], [0.868, 3.988, 22.392], [9.65, 5.54, 19.844], [7.863, 5.361, 23.867], [2.636, 0.383, 19.753], [2.492, 6.87, 17.832], [7.87, 2.554, 23.921], [4.828, 1.644, 15.462], [6.119, 2.874, 22.106], [5.725, 9.452, 14.619], [7.87, 7.803, 23.921], [4.368, 7.8, 23.92], [7.867, 3.991, 22.395], [7.352, 5.245, 15.819], [7.973, 8.066, 18.45], [6.113, 0.295, 19.771], [9.702, 9.367, 18.333], [2.619, 2.871, 22.1], [4.366, 2.55, 23.919], [4.234, 8.336, 18.341], [7.864, 0.112, 23.87], [9.606, 0.152, 21.91], [6.225, 3.965, 18.521], [7.863, 9.465, 20.195], [0.871, 2.55, 23.919], [2.614, 0.147, 21.909], [2.626, 5.614, 19.756], [7.831, 6.752, 20.052], [4.381, 6.767, 19.662], [4.288, 3.066, 18.481], [0.844, 1.481, 19.94], [0.633, 2.592, 16.338], [9.659, 4.103, 18.369], [0.869, 9.238, 22.393], [9.617, 8.126, 22.106], [6.114, 0.151, 21.909], [0.865, 0.109, 23.862], [4.368, 3.989, 22.392], [2.615, 5.397, 21.908], [7.819, 1.495, 19.894], [1.01, 6.847, 20.027], [6.119, 6.652, 23.494], [6.112, 5.4, 21.908], [6.186, 5.564, 19.789], [0.761, 9.454, 20.274], [9.586, 1.498, 18.073], [4.369, 0.109, 23.865], [2.518, 4.176, 18.363], [6.12, 8.125, 22.106], [2.679, 1.711, 18.179], [9.606, 5.401, 21.908], [7.966, 2.961, 18.513], [9.601, 0.267, 19.79], [9.618, 2.876, 22.106], [2.619, 1.402, 23.492], [9.584, 1.208, 16.008], [4.368, 5.358, 23.864], [6.01, 1.518, 17.913], [7.95, 4.235, 20.261], [0.873, 4.262, 20.251], [0.917, 3.899, 14.968], [5.626, 5.87, 16.29], [9.713, 4.526, 15.022], [8.302, 2.091, 12.971], [4.241, 2.045, 12.867], [0.72, 8.185, 18.726], [1.752, 5.256, 15.788], [4.15, 9.948, 16.713], [4.547, 4.51, 16.796], [9.668, 8.186, 15.114], [4.744, 7.591, 16.492], [3.027, 3.37, 12.499], [5.751, 0.417, 16.488], [6.182, 9.409, 18.178], [0.028, 7.052, 13.702], [9.71, 6.947, 18.447], [8.274, 8.812, 13.866], [2.408, 9.275, 18.478], [8.156, 2.821, 16.351], [10.266, 9.924, 15.419], [2.447, 2.68, 14.303], [3.953, 8.993, 15.133], [6.449, 6.604, 17.99], [9.671, 1.874, 14.106], [8.352, 7.921, 16.379]]}, "structure_after_r2SCAN": {"cell_angstrom": [10.5, 10.5, 29.0], "elements": "Si O O O O O O Si O Si O O Si O Si Si O O O O O O O Si O Si Si Si O Si O O Si O Si O O O Si Si O O O O O O Si Si O O O O O O Si Si O O O O O Si Si O O O O Si O Si O Si O Hf Hf O Hf Hf Hf O O Hf Hf O O Hf Hf O Hf O O O O O O O Hf O Hf Hf O O O Hf O O O O O O Hf O O Hf O O O Hf O O O Hf O O O Hf O Hf O O O O O O O Hf Hf O Hf Hf O O O O Ti Ta O Ti O Ti O O O Ta O Ti Ti O O O O O O O O Ti O O O", "tags": "0001010101010001011001101010100111000001011010011110001100101100101111101222212122212212112121222111122122112211111112222221122111212121122121111111111111111111111111111", "positions_angstrom": [[4.192, 7.309, 6.201], [10.113, 2.678, 6.877], [5.676, 0.878, 5.079], [6.542, 6.205, 12.192], [7.445, 2.252, 6.584], [5.208, 5.866, 14.382], [2.158, 2.069, 6.355], [3.775, 1.425, 14.258], [2.629, 6.923, 5.973], [2.022, 6.669, 16.184], [1.363, 6.406, 8.301], [2.396, 7.901, 10.379], [7.486, 5.762, 8.535], [6.693, 7.176, 8.422], [5.198, 10.013, 5.898], [9.442, 1.262, 10.156], [8.448, 8.192, 6.334], [7.661, 5.292, 10.047], [8.278, 7.727, 10.878], [10.499, 6.681, 5.933], [5.989, 3.708, 5.211], [2.545, 2.62, 10.909], [10.447, 8.243, 9.551], [3.377, 1.341, 7.151], [2.74, 7.598, 15.062], [1.363, 6.176, 6.673], [8.264, 3.892, 15.177], [5.959, 2.256, 5.961], [7.275, 0.488, 13.025], [1.162, 3.162, 7.037], [6.44, 9.789, 6.919], [0.633, 7.463, 16.43], [1.097, 7.123, 9.758], [9.222, 10.282, 10.837], [8.837, 1.728, 7.181], [5.156, 6.067, 5.841], [8.263, 9.516, 8.737], [6.666, 4.734, 7.581], [5.213, 7.354, 9.039], [0.19, 5.76, 12.502], [4.788, 8.552, 5.294], [7.571, 3.389, 13.797], [4.476, 6.245, 9.995], [4.737, 2.256, 7.061], [8.96, 2.336, 11.261], [1.644, 3.34, 8.592], [6.424, 5.077, 5.987], [7.314, 9.835, 14.148], [7.673, 0.118, 15.6], [4.22, 4.699, 12.286], [9.092, 5.491, 12.237], [8.926, 6.031, 7.851], [8.643, 1.626, 8.789], [3.774, 10.405, 6.567], [5.072, 5.976, 12.802], [7.928, 6.204, 11.375], [4.245, 7.67, 7.798], [7.83, 5.786, 5.486], [4.984, 8.557, 10.153], [1.404, 4.589, 6.35], [0.725, 6.12, 10.99], [9.035, 8.89, 10.019], [8.938, 6.659, 6.341], [8.978, 0.225, 6.569], [1.13, 4.472, 13.002], [2.813, 1.052, 8.648], [4.144, 7.308, 12.443], [1.905, 2.058, 9.549], [0.528, 1.31, 9.877], [3.881, 7.563, 10.868], [3.263, 10.383, 14.223], [8.029, 9.513, 7.127], [4.556, 1.303, 19.823], [9.735, 1.147, 23.387], [4.487, 8.98, 22.286], [0.988, 7.542, 23.811], [6.236, 1.145, 23.388], [1.018, 2.674, 18.386], [9.735, 6.396, 23.386], [4.527, 9.272, 20.052], [2.737, 7.864, 21.994], [7.984, 8.983, 22.289], [2.736, 6.393, 23.383], [4.422, 4.021, 20.093], [0.982, 5.101, 23.753], [0.986, 3.73, 22.285], [9.757, 5.316, 19.74], [7.981, 5.103, 23.76], [2.753, 0.158, 19.649], [2.616, 6.672, 17.732], [7.987, 2.296, 23.813], [4.91, 1.523, 15.437], [6.236, 2.616, 21.998], [5.821, 9.332, 14.573], [7.987, 7.545, 23.814], [4.485, 7.542, 23.812], [7.984, 3.733, 22.288], [7.447, 5.116, 15.797], [8.066, 7.854, 18.368], [6.226, 0.079, 19.671], [9.814, 9.156, 18.23], [2.736, 2.613, 21.992], [4.484, 2.292, 23.812], [4.356, 8.108, 18.247], [7.981, -0.146, 23.762], [9.724, -0.106, 21.802], [6.337, 3.767, 18.425], [7.975, 9.219, 20.091], [0.988, 2.292, 23.811], [2.731, -0.111, 21.801], [2.73, 5.379, 19.656], [7.934, 6.504, 19.95], [4.464, 6.539, 19.592], [4.391, 2.852, 18.357], [0.951, 1.236, 19.839], [0.731, 2.453, 16.241], [9.765, 3.894, 18.277], [0.986, 8.98, 22.285], [9.734, 7.868, 21.998], [6.231, -0.107, 21.802], [0.982, -0.149, 23.755], [4.486, 3.731, 22.285], [2.732, 5.139, 21.8], [7.937, 1.258, 19.809], [1.115, 6.599, 19.914], [6.236, 6.394, 23.387], [6.23, 5.142, 21.8], [6.274, 5.34, 19.695], [0.863, 9.202, 20.172], [9.69, 1.289, 17.975], [4.486, -0.149, 23.757], [2.618, 3.963, 18.245], [6.237, 7.867, 21.998], [2.777, 1.495, 18.085], [9.723, 5.143, 21.801], [8.068, 2.743, 18.436], [9.711, 0.041, 19.687], [9.735, 2.618, 21.998], [2.736, 1.144, 23.385], [9.697, 1.073, 15.905], [4.485, 5.1, 23.756], [6.152, 1.329, 17.835], [8.063, 3.993, 20.165], [0.989, 4.011, 20.148], [1.001, 3.785, 14.89], [5.696, 5.703, 16.209], [9.791, 4.399, 14.958], [8.324, 1.982, 12.915], [4.348, 1.979, 12.835], [0.817, 7.965, 18.626], [1.86, 5.136, 15.685], [4.24, 9.8, 16.636], [4.641, 4.331, 16.722], [9.762, 8.052, 15.052], [4.843, 7.444, 16.378], [3.121, 3.292, 12.458], [5.858, 0.241, 16.408], [6.302, 9.233, 18.06], [0.142, 6.941, 13.653], [9.799, 6.742, 18.362], [8.377, 8.687, 13.801], [2.529, 9.058, 18.389], [8.263, 2.675, 16.281], [10.374, 9.784, 15.355], [2.541, 2.583, 14.253], [4.024, 8.89, 15.049], [6.475, 6.459, 17.935], [9.718, 1.734, 14.01], [8.439, 7.751, 16.297]]}, "run_times": ["melt and quench of 2 cells with the learned potential PET-MAD, 64 runs (169 atoms): 2,321 to 8,262 s each on 4 vCPUs (AMD EPYC, Intel Xeon).", "r²SCAN relaxation, 128 runs (169 atoms): 108 to 1,834 s each on 16 vCPUs (AMD EPYC, Intel Xeon).", "HSE06 single point, 4 runs (169 atoms): 456 to 996 s each on 16 vCPUs (AMD EPYC, Intel Xeon)."]}